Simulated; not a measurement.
{"formula": "Ag3TiBr2F6", "space_group": "C2/m", "property": "plasma frequency and Fermi velocity", "method": {"name": "r²SCAN", "program": "The DFT code and BoltzTraP2 26.3.1", "known_error": "In our tests on 28 metals, its plasma frequencies missed the measured ones by 13% in the median and were mostly too high, most of all in the magnets Fe and FeSn, at 1.7 and 2.6 times the measured."}, "notes": ["BoltzTraP2 interpolated the bands from 688 irreducible k-points. The sums over the Fermi surface are at 300 K, without spin–orbit coupling. The plasma frequency is Drude's, unscreened. All electrons are taken to have one mean free path λ, which isn't calculated. Correlations that make electrons heavier are left out.", "These are the figures of the magnetic order that is given, and can change much with that order.", "The remaining notes are on the crystal's structure and ground state.", "Without a U, r²SCAN can turn an insulating oxide or halide with moments into a metal.", "r²SCAN can give a metal moments that are too large, or that the real one lacks, and can choose the wrong order."], "values": {"plasma_frequency_eV": 1.17, "rms_fermi_velocity_1e5_m_per_s": 1.49, "resistivity_times_mean_free_path_1e-16_ohm_m2": 60.2, "lowest_plasma_frequency_eV": 0.81, "highest_plasma_frequency_eV": 1.45, "resistivity_times_mean_free_path_along_best_axis_1e-16_ohm_m2": 40.9, "resistivity_times_mean_free_path_along_worst_axis_1e-16_ohm_m2": 111, "spin_polarisation_of_current_percent": -53}, "structure": {"cell": {"a": 13.192, "b": 6.443, "c": 4.871, "beta": 88.42}, "sites": [["Ag", "2a", 0, 0, 0], ["Ag", "4f", 0.25, 0.25, 0.5], ["Ti", "2d", 0, 0.5, 0.5], ["Br", "4i", 0.1901, 0, 0.1236], ["F", "4i", 0.3787, 0, 0.7061], ["F", "8j", 0.0562, 0.2898, 0.7179]], "relaxed_in": "r²SCAN", "starting_structure": "a calculated one from the Alexandria database"}, "ground_state": {"method": "r²SCAN", "program": "dft", "energy_above_hull_meV_per_atom": 13, "magnetic_order": "ferromagnetic"}, "notes_on_the_results": {"notes": ["The plasma frequency is 1.45 eV at 30° from c, 1.17 along b and 0.81 at 11° from [10−1], with a root mean square of 1.17.", "The resistivity times λ is 40.9 × 10⁻¹⁶ Ω m² at 32° from c, 61.3 along b and 111 at 13° from [10−1], with a harmonic mean of 60.2.", "The mean plasma frequency is 0.57 eV for the majority spin and 1.02 eV for the minority spin, which add in squares. In these sums the two spins have 0.09 and 0.32 states per eV and atom, with root-mean-square velocities of 1.54 and 1.47 × 10⁵ m/s. With one relaxation time, the current's spin polarisation is 53%, in favour of the minority spin.", "The remaining notes are on the crystal's structure and ground state.", "The ground state's Fermi level lies about 0.3 eV below a gap of about 2.6 eV, with 1 hole between them for every 12 atoms."]}, "run_times": {"this_property": ["r²SCAN single point with band energies, 6 runs (12 atoms, 576 k-points, spin-polarised): from 22 s (bands at 344 k-points) to 63 s (bands at 320 k-points) on 16 vCPUs, summing to 4.2 min.", "BoltzTraP2, band interpolation and Boltzmann transport, 3 runs (12 atoms, 6 bands): from 3 s (101 irreducible k-points) to 4 s (688 irreducible k-points) on 4 vCPUs (AMD EPYC), summing to 10 s.", "Together these used 67 vCPU-minutes."]}}